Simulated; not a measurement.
{"formula": "NiV2O6", "space_group": "P-1", "property": "effective masses", "method": {"name": "r²SCAN+U without spin–orbit coupling or phonons, as the bare bands' conductivity masses, averaged over each edge's carriers at 300 K", "program": "The DFT code and BoltzTraP2 26.3.1"}, "notes": ["A carrier's mass is the harmonic mean over directions.", "The distance to the next band is the least at one k-point, among the states within 0.1 eV of the edge.", "A density-of-states mass is that of one band with both spins which would hold as many carriers.", "The moments are held in their order, which a real crystal may have lost at 300 K. Another order, even of nearly the same energy, can halve or double a heavy mass.", "These masses can depend strongly on the U, and with the same U two codes differed by a quarter in one of our tests. Real carriers in such a crystal may hop as small polarons, which are left out.", "Coordinates of k are in the reciprocal axes of the conventional cell.", "The remaining notes are on the crystal's structure and ground state.", "In our tests on oxides of divalent Mn or Ni, the gap in r²SCAN with a U was mostly too narrow, by up to 1.8 eV.", "r²SCAN+U can choose the wrong magnetic order, or give one to a crystal that really has none."], "caution": "Some of these results are doubtful; see the notes after them.", "values": {"electron_mass_mₑ": 4.4, "electron_masses_by_direction_mₑ": {"at 3° from c": 2.2, "at 2° from a": 5.3, "at 2° from the normal to the ac plane": 20}, "electron_density_of_states_mass_mₑ": 5.7, "effective_density_of_conduction_states_at_300_K_per_cm3": 3.4e+20, "conduction_bottom_at": "zone-boundary point k = (0.5, 0, 0)", "distance_to_the_next_conduction_band_of_its_spin_eV": 0.0, "distance_to_the_conduction_bottom_of_the_other_spin_eV": 0.03, "hole_mass_mₑ": 5.5, "hole_masses_by_direction_mₑ": {"at 17° from c": 3.6, "at 17° from a": 5.5, "at 7° from the normal to the ac plane": 12}, "hole_density_of_states_mass_mₑ": 4.2, "effective_density_of_valence_states_at_300_K_per_cm3": 2.2e+20, "valence_top_at": "zone-boundary point k = (0, 0.5, 0)", "distance_to_the_next_valence_band_of_its_spin_eV": 0.11, "distance_to_the_valence_top_of_the_other_spin_eV": 0.13}, "structure": {"cell": {"a": 4.793, "b": 7.142, "c": 8.793, "alpha": 102.13, "beta": 90.19, "gamma": 94.42}, "sites": [["Ni", "1a", 0, 0, 0], ["Ni", "2i", 0.0082, 0.0132, 0.6671], ["V", "2i", 0.1176, 0.5828, 0.7632], ["V", "2i", 0.4527, 0.7151, 0.107], ["V", "2i", 0.4545, 0.7145, 0.4688], ["O", "2i", 0.1109, 0.8236, 0.8013], ["O", "2i", 0.1699, 0.8476, 0.1402], ["O", "2i", 0.1691, 0.8458, 0.4807], ["O", "2i", 0.2079, 0.5252, 0.2541], ["O", "2i", 0.2948, 0.5237, 0.5852], ["O", "2i", 0.2946, 0.526, 0.9225], ["O", "2i", 0.3442, 0.1662, 0.3914], ["O", "2i", 0.3458, 0.1648, 0.9912], ["O", "2i", 0.3655, 0.2114, 0.7002]], "relaxed_in": "r²SCAN+U (U = 2.4 eV on Ni and 1 eV on V)", "starting_structure": "a measured one from the Crystallography Open Database"}, "ground_state": {"method": "r²SCAN+U", "program": "dft", "energy_above_hull_meV_per_atom": 0, "magnetic_order": "ferromagnetic", "kind_of_order_is_decided_in_this_method": false}, "notes_on_the_results": {"notes": ["The remaining notes are on the crystal's structure and ground state.", "The magnetic order is undecided, since the lowest states are too close to rank with confidence.", "The gap depends on the order: in r²SCAN+U and on the same k-points, another state, with opposed spins and no net moment, has a gap that is 0.09 eV wider."], "on_the_method": {"known_error": "We have no test on magnets or on bands as narrow as its electrons' and holes', whose masses depend strongly on the functional and the U, and whose real carriers often hop as small polarons."}}, "run_times": {"this_property": ["r²SCAN+U single point with band energies, 6 runs (27 atoms, 168 k-points, spin-polarised): from 86 s (bands at 1 k-point) to 13 min (bands at 320 k-points) on 16 vCPUs, summing to 31 min.", "BoltzTraP2, band interpolation and Boltzmann transport (27 atoms, 17 bands, 632 irreducible k-points): 13 s on 4 vCPUs (Intel Xeon).", "Together these used 8.4 vCPU-hours."]}}